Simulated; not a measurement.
{"material": "amorphous Co₇₁Ti₁₅B₁₄", "nominal_atomic_percent": {"B": 14.0, "Co": 71.0, "Ti": 15.0}, "how_its_cells_were_made": "The learned potential PET-OMat-S 1.0 cooled 4 melts of about 100 atoms (starting temperature 2600 to 3200 K) at 73 to 87 K/ps, with its pressure corrected to DFT's, to 45% of their starting temperature, and then to 300 K in a few ps. VASP, in r²SCAN at one k-point, with collinear spin from a ferromagnetic start, then relaxed each glass's atoms and volume at 0 K. So fast a quench leaves more disorder than a real glass has, and the composition may really crystallise or unmix.", "cell": "Number 1 of 4. One cell's values scatter about the glass's.", "atoms_in_the_cell": {"B": 14, "Co": 70, "Ti": 15}, "structure": {"method": "A learned potential's quench, relaxed in r²SCAN by VASP.", "cubic_cell_side_angstrom": 10.226, "positions_angstrom": {"B": [[9.91, 4.89, 9.46], [7.76, 4.45, 7.28], [4.86, 0.19, 7.86], [8.49, 3.54, 5.87], [9.83, 2.23, 1.32], [9.83, 0.46, 4.06], [8.16, 2.87, 1.48], [4.05, 5.53, 4.0], [3.61, 4.75, 2.56], [0.1, 5.21, 3.45], [2.75, 3.49, 9.66], [7.81, 7.4, 9.46], [5.18, 5.75, 5.37], [1.0, 2.77, 6.96]], "Co": [[0.07, 3.74, 5.04], [0.3, 0.82, 0.07], [3.92, 3.98, 5.34], [1.37, 0.57, 6.82], [5.1, 10.04, 10.08], [4.28, 8.69, 1.94], [4.2, 1.82, 9.33], [8.65, 9.29, 9.5], [1.02, 7.15, 4.46], [7.82, 0.04, 4.28], [6.42, 4.12, 5.81], [6.51, 8.67, 8.26], [8.1, 5.44, 8.94], [5.06, 2.24, 6.92], [3.77, 5.32, 9.48], [7.3, 2.1, 5.02], [5.41, 9.55, 4.31], [6.66, 2.24, 2.75], [9.01, 2.0, 3.2], [7.24, 8.37, 3.12], [3.15, 3.4, 7.63], [9.24, 5.01, 1.26], [2.27, 2.2, 0.95], [3.15, 6.49, 5.49], [0.35, 8.91, 0.82], [5.5, 4.37, 3.27], [0.62, 6.76, 7.22], [3.29, 8.57, 4.39], [0.54, 3.24, 10.04], [0.57, 6.83, 2.06], [7.0, 6.2, 4.57], [7.19, 8.28, 5.7], [2.85, 6.96, 7.91], [2.0, 8.52, 6.35], [3.1, 9.57, 8.32], [8.34, 10.06, 7.06], [6.06, 10.21, 2.18], [5.98, 6.38, 9.23], [2.9, 6.71, 2.79], [1.94, 1.68, 8.69], [1.88, 8.76, 2.56], [4.42, 1.45, 1.61], [6.81, 4.34, 0.94], [3.65, 0.18, 6.01], [8.66, 7.68, 7.61], [9.64, 1.56, 5.73], [6.75, 6.28, 6.96], [9.72, 3.93, 7.61], [4.48, 5.38, 7.26], [7.62, 2.41, 7.31], [7.02, 6.23, 2.14], [5.15, 7.23, 3.78], [2.01, 4.83, 4.02], [9.74, 8.96, 3.05], [3.27, 0.4, 3.26], [6.52, 8.3, 0.61], [3.14, 2.9, 2.97], [0.9, 0.86, 2.47], [9.99, 6.9, 9.65], [8.41, 3.12, 9.72], [8.97, 6.74, 3.5], [1.41, 10.01, 4.57], [4.39, 7.97, 9.47], [1.69, 4.76, 6.42], [1.55, 5.12, 8.79], [6.21, 0.27, 6.33], [0.66, 3.32, 2.65], [8.65, 7.61, 1.22], [4.38, 3.69, 0.93], [6.32, 2.1, 0.49]], "Ti": [[1.79, 4.86, 1.24], [4.74, 8.16, 6.61], [2.06, 2.18, 4.97], [4.77, 6.24, 1.27], [9.17, 5.82, 5.82], [5.92, 3.85, 8.75], [6.92, 0.84, 8.9], [9.69, 1.48, 8.27], [0.63, 9.02, 8.49], [2.25, 7.35, 0.16], [8.13, 4.22, 3.54], [8.38, 0.32, 1.41], [4.97, 1.88, 4.41], [9.74, 8.8, 5.62], [2.62, 10.15, 0.46]]}}, "density": {"method": "The volume that VASP's r²SCAN gave after the learned potential's quench.", "known_error": "Against 31 measured amorphous metals it was 3% high on average, and its root-mean-square error in a change was 9%.", "g_per_cm3": 7.76}}